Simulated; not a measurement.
{"formula": "SrBi6O4(PO4)4", "space_group": "P-1", "property": "orbital make-up of the electronic states", "method": {"name": "r²SCAN, with Löwdin's projections of the states", "program": "our DFT code", "known_error": "In our tests on 61 crystals, our DFT code and VASP agreed within 0.05 eV on a centre and 1 point on a share nine times in ten, but another choice of orbitals often changes a share by 10 to 60% of itself, and typically moves a centre by 0.1 eV, or by 0.3 for an early metal's d and 0.7 for a metal's p."}, "notes": ["Our DFT code projects the states on free atoms' orbitals, made orthogonal by Löwdin's method, and our own script averages over energy, so counts and shares are approximate.", "A shell's centre is the mean energy of the middle 80% of its filled states, over all its element's atoms, and its marks are the means around their 10% and 90% points. Its count includes its share of the bonds, so a formally empty shell has one too.", "What a shell has below the lowest energy that is counted, as in the 2s bands of N, O and F, is left out, so its count can be short.", "Energies are from the valence-band top, and states are counted down to −12 eV, or −17 for Bi 6s. A shell may have gaps between its marks, so its centre is a mean and needn't be a level. Weight in a distant band can pull a mark far out, and the centre too.", "The shares of the highest filled and the lowest empty state are means over any states that are degenerate with them. Those within 0.3 eV can differ, since a flatter band nearby can outweigh that state.", "The rest of the states lies in shells that aren't named, such as most elements' outer s, or in no orbital, as between the atoms. Most metals' empty p shells aren't projected on, so their neighbours' counts and shares take in part of that weight.", "The empty d shell of Sr is projected on for the shares, and not for the counts.", "The d shell of Sr is wide enough to take in part of the neighbours' states, so its weight in the filled states can be too high.", "These states are calculated without spin–orbit coupling, which would split Bi 6p.", "The remaining notes are on the crystal's structure and ground state.", "With spin–orbit coupling a gap in r²SCAN is usually too narrow, so it needn't be nearer the real one than the gap without."], "structure": {"cell": {"a": 6.979, "b": 7.625, "c": 9.215, "alpha": 107.25, "beta": 93.22, "gamma": 112.18}, "sites": [["Sr", "1a", 0, 0, 0], ["Bi", "2i", 0.1941, 0.6954, 0.6731], ["Bi", "2i", 0.3322, 0.1262, 0.5102], ["Bi", "2i", 0.4352, 0.7892, 0.0837], ["P", "2i", 0.0475, 0.2684, 0.7581], ["P", "2i", 0.3456, 0.3982, 0.2576], ["O", "2i", 0.0477, 0.7891, 0.4142], ["O", "2i", 0.1228, 0.8269, 0.1556], ["O", "2i", 0.1288, 0.261, 0.2782], ["O", "2i", 0.1493, 0.5005, 0.8333], ["O", "2i", 0.2123, 0.1779, 0.76], ["O", "2i", 0.3226, 0.9057, 0.9011], ["O", "2i", 0.353, 0.3261, 0.0844], ["O", "2i", 0.3737, 0.6196, 0.314], ["O", "2i", 0.4449, 0.9702, 0.6343], ["O", "2i", 0.4805, 0.6218, 0.6457]], "relaxed_in": "r²SCAN", "starting_structure": "a measured one from the Crystallography Open Database"}, "values": {"filled_shells": {"Bi 6s": {"electrons_per_atom": 1.8, "centre_eV": -7.79, "lower_mark_eV": -10.0, "upper_mark_eV": -0.8}, "Bi 6p": {"electrons_per_atom": 1.3, "centre_eV": -3.62, "lower_mark_eV": -6.4, "upper_mark_eV": -1.0}, "P 3p": {"electrons_per_atom": 1.0, "centre_eV": -4.96, "lower_mark_eV": -6.0, "upper_mark_eV": -2.8}, "O 2p": {"electrons_per_atom": 5.0, "centre_eV": -2.62, "lower_mark_eV": -6.2, "upper_mark_eV": -0.6}}, "shares_within_0.3_eV_of_the_valence_band_top_percent": {"O 2p": 82, "Bi 6s": 12, "Bi 6p": 4, "the rest": 2}, "shares_within_0.3_eV_of_the_conduction_band_bottom_percent": {"Bi 6p": 67, "O 2p": 13, "Bi 6s": 3, "Sr 4d": 1, "P 3p": 1, "the rest": 16}, "shares_of_the_highest_filled_state_percent": {"O 2p": 82, "Bi 6s": 12, "Bi 6p": 4, "the rest": 2}, "shares_of_the_lowest_empty_state_percent": {"Bi 6p": 65, "O 2p": 13, "Bi 6s": 3, "Sr 4d": 3, "P 3p": 1, "the rest": 16}}, "ground_state": {"method": "r²SCAN", "program": "our DFT code", "energy_above_hull_meV_per_atom": 0, "magnetic_order": "none"}, "notes_on_the_results": {"notes": ["The remaining notes are on the crystal's structure and ground state.", "Without spin–orbit coupling, a wide gap in r²SCAN of an oxide of Bi is typically within about 10% of the measured edge of absorption."]}, "run_times": {"this_property": ["Our DFT code, r²SCAN single point with density of states, 2 runs (31 atoms, 48 k-points, 567-point k-mesh for the density of states): 1.8 to 2.1 min each on 16 vCPUs (AMD EPYC).", "Of these, the runs added for the analysis of the shells (methods run: r²SCAN) used 29 vCPU-minutes.", "Of these, the runs added for the analysis of the band edges (methods run: r²SCAN) used 33 vCPU-minutes.", "A calculation may also rest on runs that weren't added for it."]}}